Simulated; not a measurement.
{"formula": "C34H35N3O2", "space_group": "P1", "property": "refractive index and optical absorption", "method": {"name": "r²SCAN+rVV10 by independent particles, moved to HSE06's gap, without excitons, local fields, phonons or spin–orbit coupling", "program": "dft", "known_error": "In our tests on three crystals of molecules or rare-gas atoms the refractive index was 6 to 9% too high, partly because their relaxed cells are denser than the measured ones."}, "notes": ["Local fields, which are strong in a molecule or a molecular ion, would lower the index most along its bonds, and can halve the birefringence, though they hardly changed a carbonate's.", "The onsets rest on HSE06's gap, which is too narrow in such crystals, and leave out excitons, which lower a real edge and so take back much of that error, or reverse it. In our two tests, that gap lay 0.3 and 0.4 eV above the measured edge of absorption.", "Coordinates of k are in the reciprocal axes of the conventional cell.", "The remaining notes are on the crystal's structure and ground state.", "In a crystal of molecules, the gap in r²SCAN+rVV10 was typically 35 to 45% narrower than by G₀W₀ in our tests."], "caution": "The crystal's structure or ground state is in some doubt; see the notes after the results.", "values": {"refractive_index_at_long_wavelengths": 1.78, "electronic_permittivity": 3.18, "refractive_index_at_589_nm": 1.84, "refractive_index_at_589_nm_by_polarisation": {"at 27° from b": 1.64, "at 12° from a": 1.82, "at 39° from c": 2.03}, "birefringence_at_long_wavelengths": 0.327, "birefringence_at_589_nm": 0.39, "abbe_number": 18, "onset_of_direct_absorption_at_1_per_μm_eV": 3.97, "onset_above_band_gap_eV": 0.0, "onset_of_direct_absorption_at_10_per_μm_eV": 3.98, "direct_absorption_at_589_nm_per_μm": 0, "efficiency_of_an_ideal_solar_cell_0.5_μm_thick_by_direct_absorption_percent": 0.0}, "structure": {"cell": {"a": 6.176, "b": 7.564, "c": 14.281, "alpha": 101.45, "beta": 92.91, "gamma": 89.82}, "sites": [["C", "1a", 0, 0, 0], ["C", "1a", 0.0494, 0.0721, 0.7036], ["C", "1a", 0.1114, 0.1907, 0.7878], ["C", "1a", 0.1116, 0.7157, 0.8917], ["C", "1a", 0.1286, 0.8766, 0.5476], ["C", "1a", 0.1766, 0.7521, 0.3802], ["C", "1a", 0.2019, 0.9925, 0.6392], ["C", "1a", 0.2491, 0.861, 0.4658], ["C", "1a", 0.3302, 0.2286, 0.8102], ["C", "1a", 0.3418, 0.2637, 0.383], ["C", "1a", 0.38, 0.4505, 0.5466], ["C", "1a", 0.374, 0.4143, 0.0597], ["C", "1a", 0.4214, 0.0318, 0.6632], ["C", "1a", 0.4284, 0.1447, 0.3091], ["C", "1a", 0.4617, 0.323, 0.4705], ["C", "1a", 0.4839, 0.1479, 0.7482], ["C", "1a", 0.4585, 0.7027, 0.1688], ["C", "1a", 0.5048, 0.5089, 0.6294], ["C", "1a", 0.5692, 0.3918, 0.1222], ["C", "1a", 0.6407, 0.0763, 0.3188], ["C", "1a", 0.6756, 0.2549, 0.481], ["C", "1a", 0.6654, 0.7483, 0.2312], ["C", "1a", 0.7164, 0.442, 0.6395], ["C", "1a", 0.722, 0.8151, 0.8908], ["C", "1a", 0.7386, 0.9455, 0.2386], ["C", "1a", 0.759, 0.1308, 0.4041], ["C", "1a", 0.7999, 0.3181, 0.5669], ["C", "1a", 0.7878, 0.4801, 0.1156], ["C", "1a", 0.8085, 0.5469, 0.021], ["C", "1a", 0.8611, 0.6721, 0.4533], ["C", "1a", 0.9133, 0.5268, 0.2813], ["C", "1a", 0.933, 0.7807, 0.5392], ["C", "1a", 0.9307, 0.8084, 0.9523], ["C", "1a", 0.9831, 0.6544, 0.3725], ["H", "1a", 0.0512, 0.4432, 0.2554], ["H", "1a", 0.0666, 0.5769, 0.8593], ["H", "1a", 0.0364, 0.0756, 0.9452], ["H", "1a", 0.1426, 0.7888, 0.8349], ["H", "1a", 0.144, 0.9981, 0.0475], ["H", "1a", 0.1788, 0.3146, 0.3756], ["H", "1a", 0.218, 0.5027, 0.538], ["H", "1a", 0.261, 0.7158, 0.9359], ["H", "1a", 0.27, 0.7425, 0.3174], ["H", "1a", 0.2473, 0.3125, 0.0488], ["H", "1a", 0.3847, 0.3216, 0.8746], ["H", "1a", 0.3341, 0.0996, 0.2425], ["H", "1a", 0.3992, 0.9365, 0.4687], ["H", "1a", 0.3929, 0.4849, 0.0019], ["H", "1a", 0.4407, 0.607, 0.6872], ["H", "1a", 0.5426, 0.9717, 0.6144], ["H", "1a", 0.5722, 0.2757, 0.1564], ["H", "1a", 0.653, 0.1805, 0.7668], ["H", "1a", 0.5954, 0.8863, 0.9338], ["H", "1a", 0.6201, 0.7338, 0.3027], ["H", "1a", 0.6637, 0.68, 0.8582], ["H", "1a", 0.6991, 0.984, 0.1699], ["H", "1a", 0.7104, 0.5972, 0.4499], ["H", "1a", 0.7532, 0.8887, 0.8343], ["H", "1a", 0.8136, 0.4889, 0.7052], ["H", "1a", 0.7855, 0.4375, 0.2973], ["H", "1a", 0.8386, 0.7849, 0.6015], ["H", "1a", 0.9216, 0.0793, 0.4129], ["H", "1a", 0.8791, 0.0464, 0.6847], ["H", "1a", 0.9148, 0.9483, 0.2505], ["H", "1a", 0.9116, 0.3759, 0.1132], ["H", "1a", 0.9634, 0.2681, 0.5742], ["H", "1a", 0.8686, 0.0687, 0.041], ["H", "1a", 0.9638, 0.7639, 0.0959], ["H", "1a", 0.9894, 0.2558, 0.8349], ["O", "1a", 0.3466, 0.8135, 0.138], ["O", "1a", 0.7543, 0.4461, 0.9448], ["N", "1a", 0.4014, 0.5225, 0.1557], ["N", "1a", 0.8408, 0.6168, 0.2023], ["N", "1a", 0.8903, 0.7138, 0.0309]], "relaxed_in": "r²SCAN+rVV10", "starting_structure": "a measured one from the Crystallography Open Database"}, "ground_state": {"method": "r²SCAN+rVV10", "program": "dft", "energy_above_hull_meV_per_atom": 165, "magnetic_order": "none"}, "notes_on_the_results": {"notes": ["Every transition is moved up by 0.68 eV, which makes the least direct gap 3.97 eV, as in HSE06. That is also its band gap.", "The transition across r²SCAN+rVV10's least direct gap, at the zone-boundary point k = (0.5, −0.5, 0), is weak: its Kane energy 2|p|²/m is 0.77 eV, as a mean over polarisations. The first transition at that point whose mean Kane energy is 1 eV or more lies 0.62 eV higher. But absorption is strong just above that gap, so the transition across the least direct gap doesn't describe the edge.", "Some polarisation reaches 1 per μm at 3.97 eV, and at 4.12 eV all of them do, a spread of 0.14 eV. The first polarisation lies at 16° from a and the last at 29° from c, 82° apart.", "Up to 11 eV, the mean ε₂, smoothed by 0.1 eV, has peaks of 3.1 at 4.5 eV, 3.9 at 4.9 eV, 1.5 at 6.5 eV and 1.1 at 7.5 eV.", "The remaining notes are on the crystal's structure and ground state.", "The crystal's relaxation moved far from the starting structure."]}, "run_times": {"this_property": ["HSE06 single point with band energies (74 atoms, 9 k-points, bands at 9 k-points): 72 s on 16 vCPUs (AMD EPYC).", "r²SCAN+rVV10 single point with independent-particle optics (74 atoms, 32 k-points, 16-point k-mesh for the optics, 266 bands, k·p interpolation between the k-points): 50 s on 16 vCPUs (AMD EPYC).", "r²SCAN+rVV10 single point with independent-particle optics (74 atoms, 32 k-points, 1 k-point for the optics, 100 empty bands): 44 s on 16 vCPUs (AMD EPYC).", "Together these used 44 vCPU-minutes."]}}